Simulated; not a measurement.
{"formula": "LaHf2Ni9", "space_group": "R-3m", "property": "plasma frequency and Fermi velocity", "method": {"name": "r²SCAN", "program": "The DFT code and BoltzTraP2 26.3.1", "known_error": "In our tests on 28 metals, its plasma frequencies missed the measured ones by 13% in the median and were mostly too high, most of all in the magnets Fe and FeSn, at 1.7 and 2.6 times the measured."}, "notes": ["BoltzTraP2 interpolated the bands from 396 irreducible k-points. The sums over the Fermi surface are at 300 K, without spin–orbit coupling. The plasma frequency is Drude's, unscreened. All electrons are taken to have one mean free path λ, which isn't calculated. Correlations that make electrons heavier are left out.", "These are the figures of the magnetic order that is given, and can change much with that order."], "caution": "The crystal's structure or ground state is in some doubt; see the notes after the results.", "values": {"plasma_frequency_eV": 2.51, "rms_fermi_velocity_1e5_m_per_s": 2.02, "resistivity_times_mean_free_path_1e-16_ohm_m2": 17.9, "lowest_plasma_frequency_eV": 2.5, "highest_plasma_frequency_eV": 2.51, "resistivity_times_mean_free_path_along_best_axis_1e-16_ohm_m2": 17.7, "resistivity_times_mean_free_path_along_worst_axis_1e-16_ohm_m2": 18.3, "spin_polarisation_of_current_percent": -3}, "structure": {"cell": {"a": 4.884, "c": 23.662}, "sites": [["La", "3a", 0, 0, 0], ["Hf", "6c", 0, 0, 0.1416], ["Ni", "3b", 0, 0, 0.5], ["Ni", "6c", 0, 0, 0.3334], ["Ni", "18h", 0.164, 0.836, 0.2461]], "relaxed_in": "r²SCAN", "starting_structure": "a calculated one from the Alexandria database"}, "ground_state": {"method": "r²SCAN", "program": "dft", "energy_above_hull_meV_per_atom": 54, "magnetic_order": "ferromagnetic", "kind_of_order_is_decided_in_this_method": false}, "notes_on_the_results": {"notes": ["The plasma frequency is 2.51 eV in the ab plane and 2.50 along c, with a root mean square of 2.51.", "The resistivity times λ is 17.7 × 10⁻¹⁶ Ω m² in the ab plane and 18.3 along c, with a harmonic mean of 17.9.", "The mean plasma frequency is 1.75 eV for the majority spin and 1.80 eV for the minority spin, which add in squares. In these sums the two spins have 0.22 and 0.58 states per eV and atom, with root-mean-square velocities of 2.70 and 1.70 × 10⁵ m/s. With one relaxation time, the current's spin polarisation is 3%, in favour of the minority spin.", "The remaining notes are on the crystal's structure and ground state.", "The magnetic order is undecided, since the lowest states are too close to rank with confidence. DFT often gives a metal weak moments that the real one lacks, so this one's may not be real."]}, "run_times": {"this_property": ["r²SCAN single point with band energies, 5 runs (12 atoms, 500 k-points, spin-polarised): from 16 s (bands at 144 k-points) to 2.5 min (bands at 320 k-points) on 16 vCPUs, summing to 6.3 min.", "BoltzTraP2, band interpolation and Boltzmann transport, 3 runs (12 atoms): from 6 s (22 bands, 144 irreducible k-points) to 7 s (21 bands, 58 irreducible k-points) on 4 vCPUs (Intel Xeon), summing to 19 s.", "Together these used 1.7 vCPU-hours."]}}